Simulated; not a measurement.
{"formula": "Na2PrDyO4", "space_group": "I-4m2", "property": "relaxed structure and formation energy", "method": {"name": "r²SCAN", "program": "our DFT code", "known_error": "On compounds of trivalent lanthanides with 4f in the core in our tests, it missed measured volumes by 1.5% and five formation enthalpies by 0.1 eV per atom on average. Its competing phases and elements may have used any of our builds. Put on one zero, their energies agreed within 0.13 meV per atom in nine of ten, but about one magnetic run in fifty ended in another state."}, "notes": ["A learned potential took the relaxation's first steps, and DFT finished it. No distortion of lower symmetry was looked for, except any that an order of spins or orbitals brings, so the crystal may be unstable against one.", "The hull is built from a list of measured and predicted phases of these elements, in the same method. Most of those were relaxed by a learned potential and then loosely by DFT, which in a few left the potential's cell as it was.", "A label such as Na1 counts that element's sites, in the structure's order.", "The formation energy is relative to bcc Na, double hcp Pr, hcp Dy (taken without spin, though weak 5d moments would lower that metal by about 20 meV per atom in r²SCAN with 4f frozen) and O₂ molecules.", "Our list of phases has no other structure of this formula, so none was compared.", "Pr and Dy are calculated as trivalent, with their 4f electrons held in the core, so those moments and levels are left out. Their PAW files are pslibrary's, regenerated with an added f projector that was set by agreement with VASP.", "Holding 4f in the core leaves false steps in formation energy from one lanthanide to the next. In our tests against measurement, and relative to La₂O₃, the sesquioxides in plain r²SCAN are bound too weakly by 0.4 eV for each Pr, 0.25 for Nd and 0.1 for Sm, and too strongly by up to 0.1 for Tb to Er and 0.2 for Tm. Gd's and Lu's, with 4f in the valence, are 0.15 and 0.2 too weak on that scale. The steps are smaller in alloys. The energy above the hull mostly cancels these steps. A frozen 4f shell overstates the lanthanides' contraction. In our r²SCAN tests against measured cells, insulators' volumes were typically 2% too large with Pr or Nd and 1 to 2% too small with Dy to Tm, against 0.5% too large with Y, La or Lu. Pr's filled 4f level can really lie above the anions' bands, and narrow the gap greatly. Pr₂O₃'s measured optical gap is 3.9 eV (quoted by Boust et al., arXiv:2110.00400), while in our test HSE06 gave 5.3 with Pr's 4f shell frozen.", "The gap in r²SCAN is usually too narrow, unless a real 4f level lies inside it."], "structure": {"cell": {"a": 4.682, "c": 10.729}, "sites": [["Na", "2a", 0, 0, 0], ["Na", "2c", 0, 0.5, 0.25], ["Pr", "2b", 0, 0, 0.5], ["Dy", "2d", 0, 0.5, 0.75], ["O", "4e", 0, 0, 0.2708], ["O", "4f", 0, 0.5, 0.539]], "relaxed_in": "r²SCAN", "before_relaxation": {"source": "a calculated one from the Open Quantum Materials Database", "space_group": "I-4m2", "cell": {"a": 4.672, "c": 10.54}, "sites": [["Na", "2a", 0, 0, 0], ["Na", "2c", 0, 0.5, 0.25], ["Pr", "2b", 0, 0, 0.5], ["Dy", "2d", 0, 0.5, 0.75], ["O", "4e", 0, 0, 0.2686], ["O", "4f", 0, 0.5, 0.5358]]}}, "values": {"formation_energy_eV_per_atom": -2.933, "energy_above_hull_meV_per_atom": 12, "band_gap_eV": 4.26, "gap_is_direct": false, "least_direct_gap_eV": 4.33, "density_g_per_cm3": 5.84, "volume_Å3_per_atom": 14.7, "magnetic_order_without_4f_moments": "none", "dimensions_of_bonding": 3, "is_polar": false, "nearest_neighbours_Å": {"Dy–O": 2.26, "Na–O": 2.35, "Pr–O": 2.38}, "neighbours": {"Na1": "6 O (4 at 2.38 and 2 at 2.91 Å) [NaO₆ octahedron, uneven bonds, angles 80 to 100°]", "Na2": "6 O (4 at 2.35 and 2 at 3.10 Å) [NaO₆ octahedron, uneven bonds, angles 85 to 95°]", "Pr": "6 O (4 at 2.38 and 2 at 2.46 Å) [PrO₆ octahedron, angles 80 to 100°]", "Dy": "6 O (2 at 2.26 and 4 at 2.35 Å) [DyO₆ octahedron, angles 85 to 95°]", "O1": "3 Na (2 at 2.35 and 1 at 2.91 Å), 2 Dy at 2.35 Å and 1 Pr at 2.46 Å", "O2": "1 Dy at 2.26 Å, 3 Na (2 at 2.38 and 1 at 3.10 Å) and 2 Pr at 2.38 Å"}, "shortest_distances_of_other_pairs_Å": {"Na–Pr": 3.31, "Na–Dy": 3.31, "Na–Na": 3.56, "Pr–Dy": 3.56}, "lowest_mixture_of_other_formulas": [{"formula": "NaDyO2", "space_group": "C2/c", "share_of_atoms": 0.5, "formation_energy_eV_per_atom": -3.075, "structure_is_from": "the Materials Project"}, {"formula": "NaPrO2", "space_group": "I4_1/amd", "share_of_atoms": 0.5, "formation_energy_eV_per_atom": -2.815, "structure_is_from": "the Materials Project"}], "energy_above_that_mixture_meV_per_atom": 12}, "notes_on_the_results": {"notes": ["Through its 6 O, Na1 shares edges with 4 Na, 4 Pr and 4 Dy, and corners with 4 Na (Na–O–Na 160°) and 2 Pr. Through its 6 O, Na2 shares edges with 4 Na, 4 Pr and 4 Dy, and corners with 4 Na (Na–O–Na 169°) and 2 Dy. Through its 6 O, Pr shares edges with 8 Na and 4 Dy, and corners with 2 Na and 4 Pr (Pr–O–Pr 160°). Through its 6 O, Dy shares edges with 8 Na and 4 Pr, and corners with 2 Na and 4 Dy (Dy–O–Dy 169°).", "No moments survive from a start with parallel spins.", "The band gap is indirect, from the zone-boundary point k = (0, 0, 1) to Γ. The least direct gap lies at Γ. Here k is in the reciprocal axes of the conventional cell."]}, "run_times": {"relaxation_and_ground_state": ["The learned potential PET-OMat, first guess at the structure, which DFT may not use (8 atoms): 9 s on 4 vCPUs (AMD EPYC).", "Our DFT code, r²SCAN single point, 2 runs (8 atoms): 8 s (400 k-points) and 10 s (75 k-points, spin-polarised) on 4 vCPUs.", "Our DFT code, r²SCAN relaxation (8 atoms, 75 k-points, 5 steps): 16 s on 4 vCPUs (Intel Xeon).", "Our DFT code, r²SCAN single point with band energies, 3 runs (8 atoms, 75 k-points): from 5 s (bands at 5 k-points) to 8 s (bands at 60 k-points) on 4 vCPUs, summing to 20 s.", "Together these used 4.2 vCPU-minutes."]}}